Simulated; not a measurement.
{"step": "AlH(CH3)2Cl* → Al(CH3)2Cl* + H*", "face": "η₂-CuAl(001)", "about": "Part of a network of reactions for the thermal atomic layer deposition of CuAl on itself. The slab was cut from the crystal at rev-vdW-DF2's lattice (a = 12.064, b = 4.085, c = 6.914 Å), and is 11.3 Å thick, with its lowest 70% of atoms held and Al and Cu outermost. That cell is monoclinic, with β = 124.9°. In rev-vdW-DF2 it had the lowest surface energy of 43 endings of 6 low-index faces that aren't polar, each in its smallest cell, at chemical potentials midway between those of the film's equilibria with its two neighbouring solids. In rev-vdW-DF2's tests of this slab with Cl, CO and an adatom, a finer k-mesh than the energies' moved an energy of adsorption by up to 0.02 eV (1.6%), a wider cell (where the site was the same) by 0.01 eV (1.1%), and more held layers by 0.05 eV (3.6%), where the percentages are of those energies' mean size. The film is taken to be this form of the crystal, though it may grow in another, or be amorphous.", "method": "Plane-wave PAW DFT in our DFT code. rev-vdW-DF2 made the structures and vibrations, from starts that learned potentials proposed, and r²SCAN+rVV10, optB88-vdW and RPBE are single points on those structures. optB88-vdW is close kin to rev-vdW-DF2, so their agreement shows little, and RPBE has no dispersion, so it binds large fragments too weakly. A star marks what is adsorbed. Each fragment is alone in its cell on a clean face, where a film that grows is crowded and rough. Energies are electronic, with no zero-point energy unless they say so. The slab is Al60Cu55, with its lowest 80 atoms held, in a cell of 1.23 nm² by 30 Å, with a dipole correction. Its k-mesh is 2×2 shifted for structures and 3×3 shifted for energies, which are extrapolated from a Gaussian smearing of 0.2 eV. Each energy had a search for lower electronic states. rev-vdW-DF2's also tested for a magnet, and the other methods have spin only where it found one. Wavenumbers are with the slab held still, so by the reduced mass the stretch of a bond to one of its atoms is too low, by up to about half where that atom is much the lighter. Reactants and products are each at their lowest found, and apart, from runs that aren't among those timed here. For a metal complex that any cycle doses, a whole silane, H2, O2, O3 and N2O, that is only among the forms in which it lands from the gas. Atoms count as bonded within 1.22 times the sum of their covalent radii plus 0.1 Å, and hollows of different stacking aren't told apart.", "search": "The learned potential PET-MAD began 18 scans and 40 guesses with the bonds half made, and refined the lowest, which it also tried at 24 other places. Another learned potential climbed from 32 copies of the lowest tops. DFT tried 4 of the lowest paths, and a lower one may exist. Moves between sites and conformers are taken to be faster than the step. One calculator jumped between all these structures, which is the likely cause of any warning on its trajectory's energy.", "known_errors": ["Against 15 barriers of small molecules on Ru, Rh, Ir and NiAl, derived from measurements (three are those of functionals that match molecular beams, one of them RPBE), the mean absolute error was 0.41 eV (46% of the mean size) in rev-vdW-DF2, 0.50 (55%) in r²SCAN+rVV10, 0.35 (39%) in optB88-vdW and 0.16 (18%) in RPBE. On average rev-vdW-DF2 put the 7 from the gas 0.56 eV (77%) too low, the 5 splittings on the surface 0.29 eV (31%) too low and the 3 recombinations 0.28 eV (22%) too high. In rev-vdW-DF2, 29 differences between them of over 0.2 eV (0.87 on average) were 58% off, and 86% had the right sign. So rev-vdW-DF2 missed our pass mark (0.2 eV and 25%, with differences under 50% off and 85% right in sign). RPBE met it. Trends between faces are barely tested. No measured case had a halogen, a precursor or a large ligand, or was on Mo or a silicide.", "In all 26 whole reactions that were checked against tabulated enthalpies (of metal halides, carbonyls and RuO₄), all four methods put the way from the gaseous precursor to the film too far uphill, by a mean 1.6 to 1.9 eV a molecule (47% to 57% of the mean size). Their spread doesn't show this error, and how it's shared among the steps is unknown.", "A random 162 steps were searched again on PET-MAD alone, about three times as hard and from another seed. In rev-vdW-DF2 its top was over 0.1 eV lower (about 14% of a typical barrier) in 24, and that much higher in 11. Only 10 of the lower ones were converged saddles that lead to the products, and those were at most 0.5 eV lower.", "As a test of the program alone, VASP made r²SCAN+rVV10 single points on the same structures for 1099 steps of smaller fragments without spin. Its barriers differed from our DFT code's by a mean 0.004 eV (0.6% of their mean size), and by at most 0.03."], "outcome": "The top is a saddle that was converged on DFT's forces, with a negative curvature along its mode. DFT relaxations from its two sides gave the structures before and after it. Those could stop at 0.05 eV/Å, so either may be a shelf and no true minimum.", "top_above_the_reactants_eV": {"rev-vdW-DF2": 0.56, "r²SCAN+rVV10": 0.6, "optB88-vdW": 0.6, "RPBE": 0.64, "range": "0.08 eV, 13% of their mean size (0.04 eV without RPBE)"}, "reaction_energy_eV": {"rev-vdW-DF2": 0.03, "r²SCAN+rVV10": -0.04, "optB88-vdW": 0.1, "RPBE": 0.17, "range": "0.21 eV, of values near zero (0.14 eV without RPBE)", "signs": "differ"}, "rates": {"about": "By transition-state theory, at kT/h over the highest in free energy of the top and the two sides, with no tunnelling, diffusion or count of equivalent paths. Where two fragments meet, a constant is per site, and is to be multiplied by both coverages. The adsorbate's atoms vibrate harmonically on a rigid slab, with imaginary modes and those under 50 cm⁻¹ raised to that, which understates the entropy of what is loosely bound.", "°C": [200, 300, 400], "forward": {"rev-vdW-DF2_zero_point_change_to_the_top_eV": -0.03, "rev-vdW-DF2_prefactor_over_the_top_at_300_°C_per_s": "8.5e+11", "log10_rate_constant_per_s": {"rev-vdW-DF2": [6.2, 7.2, 7.9], "r²SCAN+rVV10": [5.8, 6.9, 7.7], "optB88-vdW": [5.9, 6.9, 7.7], "RPBE": [5.4, 6.5, 7.3], "range": [0.8, 0.7, 0.6], "range_without_RPBE": [0.4, 0.3, 0.2]}}, "backward": {"rev-vdW-DF2_zero_point_change_to_the_top_eV": 0.0, "rev-vdW-DF2_prefactor_over_the_top_at_300_°C_per_s": "6.5e+12", "log10_rate_constant_per_s": {"rev-vdW-DF2": [7.1, 8.1, 8.8], "r²SCAN+rVV10": [6.0, 7.2, 8.0], "optB88-vdW": [7.5, 8.4, 9.1], "RPBE": [7.7, 8.6, 9.2], "range": [1.7, 1.4, 1.2], "range_without_RPBE": [1.5, 1.2, 1.1]}}}, "in_rev-vdW-DF2": {"apart": {"AlH(CH3)2Cl*": "Cl to 1 Al; H to 1 Al", "Al(CH3)2Cl*": "Al to 2 Al and 1 Cu; C to 1 Al; Cl to 1 Al", "H*": "H to 1 Al"}, "along_the_path": {"before": {"eV_against_the_top_on_the_structures_mesh": -0.42, "parting_Al1–H11_Å": 1.82, "bonded": "Al to 3 Al and 2 Cu; C to 1 Al; Cl to 1 Al; H to 1 Al"}, "top": {"eV_against_the_top_on_the_structures_mesh": 0.0, "parting_Al1–H11_Å": 2.87, "bonded": "Al to 1 Al and 1 Cu; Cl to 1 Al; H to 1 Al"}, "after": {"eV_against_the_top_on_the_structures_mesh": -0.45, "parting_Al1–H11_Å": 3.53, "bonded": "Al to 2 Al and 1 Cu; C to 1 Al; Cl to 1 Al; H to 1 Al"}}, "at_the_top": {"bonds_to_the_slab_Å": {"Al1–Cu(s)": [2.64], "Al1–Al(s)": [3.05], "Cl10–Al(s)": [2.29], "H11–Al(s)": [1.6]}, "own_bonds_Å": {"Al1–C2": 1.97, "Al1–C6": 1.98, "Al1–Cl10": 2.44}, "bader_charge_e": -0.95, "bader_charges_e": {"Al1": 2.07, "C2": -0.69, "C6": -0.69, "Cl10": -0.88}, "work_function_eV": {"clean": 4.09, "with_it": 4.51}, "d_band_centre_of_the_bonded_atoms_when_clean_eV": -3.45, "largest_move_of_a_slab_atom_Å": 0.3, "wavenumbers_cm-1": "40i 52 57 100 116 121 133 149 170 195 232 260 377 507 543 581 625 658 687 694 1159 1174 1386 1390 1391 1396 1809 2915 2918 2978 2992 3002 3014", "structure_Å": "Al1 0.00 0.00 2.50; C2 0.26 1.74 3.40; H3 0.99 1.60 4.21; H4 0.66 2.52 2.73; H5 -0.67 2.12 3.82; C6 -0.79 -1.54 3.45; H7 -0.41 -2.51 3.08; H8 -1.89 -1.56 3.34; H9 -0.56 -1.47 4.52; Cl10 2.40 -0.43 2.38; H11 -1.71 2.17 1.73; Cu(s) -0.64 -0.76 0.05; Al(s) 1.86 -0.62 0.16; Al(s) -1.71 1.54 0.27"}}, "run_times": ["a search for a fragment's poses with the learned potential PET-MAD (126 atoms): 1,104 s on 16 vCPUs (Intel Xeon).", "a search for a step's saddles with the learned potential PET-MAD (126 atoms): 1,144 s on 16 vCPUs (AMD EPYC).", "rev-vdW-DF2 search for a saddle and its ends in our DFT code, with the learned potential PET-MAD choosing the steps, 2 runs (126 atoms): 839 to 4,195 s each on 16 vCPUs (AMD EPYC).", "rev-vdW-DF2 relaxation of a slab in our DFT code (115 atoms): 109 s on 16 vCPUs (Intel Xeon).", "rev-vdW-DF2 single point on a slab in our DFT code, with a search for lower electronic states, 3 runs (115 to 126 atoms): 36 to 1,074 s each on 16 vCPUs (AMD EPYC, Intel Xeon).", "r²SCAN+rVV10 single point on a slab in our DFT code, with a search for lower electronic states, 2 runs (115 to 126 atoms): 228 to 482 s each on 16 vCPUs (AMD EPYC, Intel Xeon).", "optB88-vdW single point on a slab in our DFT code, with a search for lower electronic states, 2 runs (115 to 126 atoms): 135 to 191 s each on 16 vCPUs (Intel Xeon).", "RPBE single point on a slab in our DFT code, with a search for lower electronic states, 2 runs (115 to 126 atoms): 85 to 116 s each on 16 vCPUs (AMD EPYC, Intel Xeon).", "searches for saddles and their ends with a learned potential, and not DFT (126 atoms): 9 s on one shared H100.", "rev-vdW-DF2 force constants of an adsorbate by finite differences in our DFT code, 2 runs (126 atoms): 627 to 1,809 s each on 16 vCPUs (AMD EPYC, Intel Xeon)."]}